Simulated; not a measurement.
{"formula": "SrIrP", "space_group": "P2_13", "property": "shifts of the vibrations at Γ with pressure", "method": {"name": "harmonic modes at Γ, from force constants by perturbation theory in r²SCAN, in cells with 2% less and more volume, with the shape and atoms relaxed", "program": "The DFT code, with our own scripts for the modes and their slopes", "known_error": "In our only test on a metal, Sb, the slope was nearly twice the measured one, while in 14 insulators without moments, half of 62 measured slopes, all under 10 cm⁻¹ per GPa, were met within 0.4."}, "notes": ["A Grüneisen parameter is −d ln ν/d ln V, and a slope is that times the frequency over the bulk modulus, both at zero pressure and 0 K.", "In our tests, two codes' Grüneisen parameters differed by up to 0.15 for lines above 170 cm⁻¹, and mostly by up to 0.4 for those from 90 to 150, and none under 90 was compared. For a line near 90 cm⁻¹ that pressure softens fast, they were −5.9 and −4.4.", "In our tests on 20 non-magnetic metals in r²SCAN, 1.5 times the k-points along each axis changed the highest line's Grüneisen parameter by 3% or less in 18, and by 10 and 14% in the other two.", "The k-points can move a metal's low modes far: in our tests a denser mesh raised one by half in one metal, and made a large imaginary one real in another.", "The values leave out spin–orbit coupling."], "caution": "Some of these results are doubtful; see the notes after them.", "structure": {"cell": {"a": 6.341}, "sites": [["Sr", "4a", 0.1211, 0.1211, 0.1211], ["Ir", "4a", 0.4082, 0.4082, 0.4082], ["P", "4a", 0.84, 0.84, 0.84]], "relaxed_in": "r²SCAN", "starting_structure": "a calculated one from the Materials Project"}, "values": {"highest_mode_slope_cm-1_per_GPa": 6.0, "highest_mode_gruneisen_parameter": 1.58, "least_gruneisen_parameter_of_modes_from_50_cm-1": -0.1, "modes": [{"frequency_cm-1": 74, "symmetry": "E", "allowed_in": "Raman", "gruneisen_parameter": -0.1, "slope_cm-1_per_GPa": -0.1, "kinetic_energy_and_motion": "Ir 74%"}, {"frequency_cm-1": 95, "symmetry": "A", "allowed_in": "Raman", "gruneisen_parameter": 0.9, "slope_cm-1_per_GPa": 0.8, "kinetic_energy_and_motion": "Ir 99%"}, {"frequency_cm-1": 100, "symmetry": "T", "allowed_in": "Raman and infrared", "gruneisen_parameter": 1.3, "slope_cm-1_per_GPa": 1.2, "kinetic_energy_and_motion": "Ir 54%, Sr 41%"}, {"frequency_cm-1": 104, "symmetry": "A", "allowed_in": "Raman", "gruneisen_parameter": 1.7, "slope_cm-1_per_GPa": 1.6, "kinetic_energy_and_motion": "Sr 95%"}, {"frequency_cm-1": 117, "symmetry": "E", "allowed_in": "Raman", "gruneisen_parameter": 2.2, "slope_cm-1_per_GPa": 2.3, "kinetic_energy_and_motion": "Sr 85%"}, {"frequency_cm-1": 119, "symmetry": "T", "allowed_in": "Raman and infrared", "gruneisen_parameter": 1.0, "slope_cm-1_per_GPa": 1.1, "kinetic_energy_and_motion": "Sr 50%, Ir 49%"}, {"frequency_cm-1": 128, "symmetry": "T", "allowed_in": "Raman and infrared", "gruneisen_parameter": 1.2, "slope_cm-1_per_GPa": 1.4, "kinetic_energy_and_motion": "Sr 71%, Ir 27%"}, {"frequency_cm-1": 134, "symmetry": "T", "allowed_in": "Raman and infrared", "gruneisen_parameter": 1.8, "slope_cm-1_per_GPa": 2.2, "kinetic_energy_and_motion": "Sr 84%"}, {"frequency_cm-1": 146, "symmetry": "T", "allowed_in": "Raman and infrared", "gruneisen_parameter": 1.7, "slope_cm-1_per_GPa": 2.3, "kinetic_energy_and_motion": "Ir 76%, Sr 20%"}, {"frequency_cm-1": 223, "symmetry": "A", "allowed_in": "Raman", "gruneisen_parameter": 0.58, "slope_cm-1_per_GPa": 1.2, "kinetic_energy_and_motion": "P 96%"}, {"frequency_cm-1": 237, "symmetry": "T", "allowed_in": "Raman and infrared", "gruneisen_parameter": 0.71, "slope_cm-1_per_GPa": 1.5, "kinetic_energy_and_motion": "P 91%"}, {"frequency_cm-1": 376, "symmetry": "E", "allowed_in": "Raman", "gruneisen_parameter": 1.92, "slope_cm-1_per_GPa": 6.7, "kinetic_energy_and_motion": "P 88%; stretches Ir–P"}, {"frequency_cm-1": 383, "symmetry": "T", "allowed_in": "Raman and infrared", "gruneisen_parameter": 1.81, "slope_cm-1_per_GPa": 6.4, "kinetic_energy_and_motion": "P 89%; stretches Ir–P"}, {"frequency_cm-1": 412, "symmetry": "T", "allowed_in": "Raman and infrared", "gruneisen_parameter": 1.58, "slope_cm-1_per_GPa": 6.0, "kinetic_energy_and_motion": "P 98%; stretches Ir–P"}], "bulk_modulus_GPa": 108}, "ground_state": {"method": "r²SCAN", "program": "dft", "energy_above_hull_meV_per_atom": 0, "magnetic_order": "none"}, "notes_on_the_results": {"notes": ["If it's really a metal, free electrons largely hide the infrared lines.", "A separate calculation of its harmonic spectrum, by frozen waves, found no imaginary mode at its own wavevectors."]}, "run_times": {"this_property": ["r²SCAN relaxation in a fixed cell, 3 runs (12 atoms, 432 k-points): from 10 s (1 step) to 17 s (4 steps) on 16 vCPUs (AMD EPYC), summing to 43 s.", "r²SCAN DFPT Γ-point phonons with their ground state, 3 runs (12 atoms, 432 k-points): 8.2 to 10 min each on 16 vCPUs (AMD EPYC), summing to 27 min.", "Together these used 7.4 vCPU-hours."]}}